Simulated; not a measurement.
{"formula": "Bi3PdO7", "space_group": "C222_1", "property": "surface energy and work function", "of": {"face": "(1 1 1)", "terminations": ["O, with O at 0.14 Å and Pd at 0.55 Å beneath it as cut", "O, with Bi at 0.50 Å beneath it as cut"]}, "method": {"name": "r²SCAN on a slab", "program": "dft", "known_error": "In our r²SCAN tests, work functions were 0.2 eV too low on average and up to 0.7 (37 faces of 16 crystals), and five elements' mean surface energies within 21% of measurement; compounds' are untested."}, "notes": ["The surface stress is rough: in our test on one face of a metal, it went from 0.8 to 1.9 N/m with the mesh and the thickness.", "The cut parts a slightly buckled plane of atoms, and a face that ends in the whole plane can have very different values.", "The cut breaks 12.5 Bi–O (2.27 to 2.47 Å) and 3.1 Pd–O (2.00 to 2.02 Å) bonds per nm², for the two new faces together.", "The slab's two sides differ, so its energy and stress are their means, and any pair of numbers is in the order of the terminations.", "The slab is bare and stoichiometric. A learned potential (PET-OMat) chose its cut and starting positions, from which r²SCAN relaxed it, with its middle held. A reconstruction may have been missed, and no other thickness was tried.", "The values leave out spin–orbit coupling."], "caution": "Some of these results are doubtful; see the notes after them.", "structure": {"cell": {"a": 7.778, "b": 10.531, "c": 7.53}, "sites": [["Bi", "4a", 0.0348, 0, 0], ["Bi", "8c", 0.2335, 0.2683, 0.7585], ["Pd", "4a", 0.4986, 0, 0], ["O", "4b", 0, 0.1368, 0.25], ["O", "4b", 0, 0.5684, 0.25], ["O", "4b", 0, 0.8546, 0.25], ["O", "8c", 0.1822, 0.369, 0.0334], ["O", "8c", 0.2013, 0.3777, 0.4699]], "relaxed_in": "r²SCAN", "starting_structure": "a calculated one from the Alexandria database", "slab": {"atoms": 66, "thickness_A": 14.4, "surface_cell": {"a": 6.55, "b": 9.98, "gamma": 78.9}}}, "values": {"mean_surface_energy_J_per_m2": 0.55, "work_function_eV": [5.85, 4.96], "mean_tensile_surface_stress_averaged_over_directions_N_per_m": 0.6, "outer_atoms_move_out_from_slab_middle_A": [{"O": -0.26}, {"O": -0.22}]}, "ground_state": {"method": "r²SCAN", "program": "dft", "energy_above_hull_meV_per_atom": 62, "magnetic_order": "none"}, "notes_on_the_results": {"notes": ["Relaxing forms new Bi–O bonds of 2.06 Å in place of severed ones.", "It moves O atoms by up to 1.3 Å, so the values are of a face that has rearranged, and may no longer end as it was cut.", "Relaxed in a learned potential, the crystal itself gains a little by distorting, which may have lowered this surface energy by up to 0.04 J/m².", "Another cut of this face gives 0.65 J/m², as the mean of its two sides."]}, "run_times": {"this_property": ["The learned potential PET-OMat, first guess at the structure, which DFT may not use (22 atoms): 8 s on 4 vCPUs (Intel Xeon).", "The learned potential PET-OMat, screening and relaxations of candidate slabs, 4 runs: from 1.9 min (at most 112 atoms, 1 face) to 12 min (at most 112 atoms, 13 faces) on 16 vCPUs (AMD EPYC), summing to 22 min.", "r²SCAN relaxation in a fixed cell, 4 runs (cell with vacuum): from 96 s (44 atoms, 36 k-points, 6 steps) to 3.7 min (66 atoms, 24 k-points, 10 steps) on 16 vCPUs (AMD EPYC), summing to 11 min.", "r²SCAN single point, 7 runs: from 41 s (22 atoms, 9×9×9 k-mesh) to 3.0 min (66 atoms, 54 k-points, cell with vacuum) on 16 vCPUs (AMD EPYC), summing to 13 min.", "Together these used 12 vCPU-hours.", "These runs were for 4 cuts of its faces together."]}}